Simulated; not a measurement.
{"material": "perovskite CaHfO₃, as a (001) film at −2% biaxial strain", "wanted": "its permittivity, soft modes and gap, as a capacitor's dielectric", "series": ["perovskite CaMO₃, as a (001) film at −2% biaxial strain: M changes", "perovskite AHfO₃, as a (001) film at −2% biaxial strain: A changes", "perovskite CaHfO₃, as a (001) film under biaxial strain: the strain changes", "perovskite CaHfO₃, as a (hkl) film at −2% biaxial strain: the film's plane changes"], "method": "Plane-wave PAW DFT in VASP 6.6.1 (a patched build, r10), at 0 K and without spin, in a neutral periodic cell, Ca₄Hf₄O₁₂. It has a cutoff of 600 eV, mostly the GW potentials, a correction for Pulay stress, and 16 k-points, moved a quarter of a step off Γ. The learned potential PET-MAD searched for distortions from 34 shaken starts, in 2 orientations, and PBEsol relaxed its lowest minimum. Each functional relaxed the atoms and the lattice itself, and went on downhill wherever a vibration at Γ was unstable, alone or with a strain, whose stiffness was taken from the learned potential. So only distortions with this cell's period were tried. The film is a bulk cell with no surfaces, which can stretch and shear out of its plane. Its strain is counted from the stress-free cell's lattice in the same functional, made cubic at its own volume, and is positive in tension. Force constants are by central differences: along all 57 directions in PBEsol, and along the soft and polar ones (14 in r²SCAN+rVV10 and 11 in the LDA) in the others, with PBEsol's between the rest. Optical permittivities and Born charges are by perturbation theory, which VASP doesn't have for meta-GGAs. So each permittivity that is labelled r²SCAN+rVV10 has that functional's structure and forces, but PBEsol's optical part and Born charges on that structure. For fields of 1 MV/cm, the atoms are relaxed at fixed strain under the field's forces on their zero-field Born charges, with the symmetry that the field leaves. Gaps are on a finer mesh through Γ. A hybrid's is for the r²SCAN+rVV10 structure, as PBEsol's gap there plus the hybrid's change from it on a coarse mesh. The dielectric-dependent hybrid is PBE0 with its share of exact exchange set to 1 over PBEsol's mean optical permittivity there.", "definitions": "Permittivities are relative and at fixed strain, for one domain with classical ions at 0 K, and have no part from moving walls, hopping defects or carriers. a, b and c are the conventional axes of the ideal perovskite structure, as this cell deforms them. Where it shears them, values along a, b and c are along the three perpendicular directions that lie nearest to them. A mean is a third of the trace. A numerical range is for every force constant being 0.1 eV/Å² stiffer or softer, and a permittivity is given as over a value where a direction that carries a dipole is too flat to resolve. The permittivity between two fields is the change in electric displacement over the change in field, each applied to the relaxed cell. An axis's soft mode is the lowest transverse vibration that gives at least a tenth of the ions' permittivity along it, or else the one that gives most. Where several give about a tenth, a slight change in the forces can change which that is. Even with no strain, a film's plane can split equal vibrations, and so their share. A negative frequency is an imaginary one. A polar distortion is one that allows a polarisation which the ions on their ideal sites wouldn't, and may be only a dopant's off-centring. Shifts are from the nearest ideal sites, less the anions' mean shift. Their polarisation has no part from the electrons, and includes that of the atoms that move around a dopant or vacancy, which isn't ferroelectricity. Space groups hold within 0.012 Å, and coordinations are Hoppe's effective ones. A cell's framework is the bonds of the cations on Hf's sites, up to 1.3 times each one's mean length. The cell counts as its phase while it keeps most of the ideal framework's bonds, gains few others, and keeps roughly its shape, so it may be tilted, distorted, or rebuilt around a dopant.", "known_errors": ["Against measurements, where the first method is judged by marks that were set beforehand. In these checks alone, a cell with any polar distortion counts as having a 1/ε of 0, since none of the measured crystals is ferroelectric.", "1/ε of zirconates, hafnates, scandates and like perovskites at room temperature, in r²SCAN+rVV10, PBEsol and the LDA: 22 values are off by a mean 10%, 13% and 11%, or with signs −2.5%, −8% and −2.3% (mark 20%). That passes.", "1/ε between undoped oxides or their axes, in r²SCAN+rVV10, PBEsol and the LDA: 20 changes are off by 23%, 24% and 26% of their mean size (mark 50%); the sign is right in 20, 20 and 20 of 20 (mark 80%). That passes. Scored again afterwards, with each polar cell's own permittivity: 20 changes are off by 24%, 26% and 26% of their mean size; the sign is right in 20, 19 and 20 of 20.", "Anatase's soft mode under strain, with no measurement on strained rutile, in r²SCAN+rVV10, PBEsol and the LDA: 3 changes are off by 113%, 121% and 62% of their mean size (mark 50%); the sign is right in 3, 3 and 3 of 3 (mark 100%). That misses.", "The permittivity in a field has no check against measurements for such oxides.", "Undoped oxides' soft modes at room temperature, in r²SCAN+rVV10, PBEsol and the LDA: 11 values are off by a mean 17%, 27% and 15%, or with signs −14%, −27% and −9% (mark 15%). That misses.", "Lattice constants from rutile to RuO₂, IrO₂ and SnO₂, in r²SCAN+rVV10, PBEsol and the LDA: 6 changes are off by 10%, 17% and 16% of their mean size (mark 20%); the sign is right in 6, 6 and 6 of 6 (mark 100%). That passes.", "Undoped oxides' lattice constants at room temperature, in r²SCAN+rVV10, PBEsol and the LDA: 12 values are off by a mean 0.2%, 0.3% and 1.2%, or with signs −0.2%, −0.3% and −1.2% (mark 0.5%). That passes.", "Undoped oxides' optical permittivity, which for the first method is PBEsol's on its structure, in r²SCAN+rVV10, PBEsol and the LDA: 7 values are off by a mean 15%, 16% and 15%, or with signs 15%, 16% and 15% (mark 10%). That misses.", "Undoped oxides' gaps, mostly optical ones, in HSE06, the dielectric-dependent hybrid, r²SCAN+rVV10, PBEsol and the LDA: 18 values are off by a mean 8%, 6%, 29%, 42% and 40%, or with signs −2.6%, 3.0%, −29%, −42% and −40% (mark 10%); 11 changes are off by 38%, 20%, 38%, 48% and 43% of their mean size (mark 50%); the sign is right in 10, 11, 10, 9 and 10 of 11 (mark 80%). That passes.", "A ferroelectric cell's permittivity is that of one frozen domain. So a dopant or strain that makes it more polar can lower it here, and yet raise it at room temperature, by bringing the Curie point nearer. No such permittivity has a check against measurements.", "A finer k-mesh moved a soft mode's force constant by up to 0.1 eV/Å² in rutile, anatase and SrTiO₃, which is about 3% of a permittivity of 100, and 30% of one of 1,000. Equivalent axes can differ by as much. Four cases were repeated whole on finer meshes, which moved their gaps by under 1%.", "In the first 63 repeats in Quantum ESPRESSO, with other potentials, PBEsol's 1/ε differed by a median 3%. Soft crystals differed more: KTaO₃'s permittivity was about 330 here and 2,500 there, and BaO's 109 and 75.", "The learned potential slightly favours polar forms. Of the first 135 cells that were searched again from another seed, two ended lower, by 1 and 4 meV per formula unit. "], "static_permittivity_normal_to_the_film": {"r²SCAN+rVV10": 27.2, "PBEsol": 30.2, "LDA": 28.2}, "static_permittivity_along_a_b_c": {"r²SCAN+rVV10": [18.9, 29.2, 27.2], "PBEsol": [20.2, 33.3, 30.2], "LDA": [19.2, 32.6, 28.2]}, "mean_static_permittivity": {"r²SCAN+rVV10": 25.1, "PBEsol": 27.9, "LDA": 26.7}, "optical_permittivity_along_a_b_c": {"PBEsol on the r²SCAN+rVV10 structure": [4.46, 4.38, 4.5], "PBEsol": [4.47, 4.38, 4.5], "LDA": [4.51, 4.41, 4.54]}, "normal to the film": {"static_permittivity's_numerical_range": {"r²SCAN+rVV10": [26.8, 27.8], "PBEsol": [29.5, 30.8], "LDA": [27.7, 28.8]}, "permittivity_between_fields_of_±1_MV_per_cm": {"r²SCAN+rVV10": 27.2, "PBEsol": 30.1, "LDA": 28.3}, "polarisation_gained_in_each_field_uC_per_cm2": {"r²SCAN+rVV10": [2.32, 2.32], "PBEsol": [2.58, 2.58], "LDA": [2.41, 2.41]}, "energy_stored_in_each_field_J_per_cm3": {"r²SCAN+rVV10": [1.16, 1.16], "PBEsol": [1.29, 1.29], "LDA": [1.21, 1.21]}}, "soft_mode_along_a_b_c_per_cm": {"r²SCAN+rVV10": [204, 134, 115], "PBEsol": [194, 80, 109], "LDA": [200, 79, 111]}, "its_share_of_the_ions'_permittivity": {"r²SCAN+rVV10": [0.11, 0.31, 0.14], "PBEsol": [0.16, 0.11, 0.17], "LDA": [0.17, 0.13, 0.17]}, "the_cell's_lowest_and_highest_optical_vibration_per_cm": {"PBEsol": [80, 816]}, "gap_eV": {"r²SCAN+rVV10": 5.03, "PBEsol": 4.42, "LDA": 4.39, "HSE06": 6.16, "dielectric-dependent hybrid": 6.68}, "dielectric-dependent_hybrid's_share_of_exact_exchange": 0.225, "space_group": {"r²SCAN+rVV10": "P2_1/m", "PBEsol": "P2_1/m", "LDA": "P2_1/m"}, "a_b_c_A": {"r²SCAN+rVV10": [3.897, 3.897, 4.032], "PBEsol": [3.895, 3.895, 4.03], "LDA": [3.859, 3.859, 3.995]}, "angles_deg": {"r²SCAN+rVV10": [90.0, 91.9, 90.0], "PBEsol": [90.0, 91.9, 90.0], "LDA": [90.0, 92.0, 90.0]}, "volume_per_formula_unit_A3": {"r²SCAN+rVV10": 61.2, "PBEsol": 61.1, "LDA": 59.45}, "mean_polar_shift_of_Hf_along_a_b_c_A": {"r²SCAN+rVV10": [0.0, 0.0, 0.0], "PBEsol": [0.0, 0.0, 0.0], "LDA": [0.0, 0.0, 0.0]}, "mean_angle_at_the_anions_that_join_octahedra_deg": {"r²SCAN+rVV10": 145.1, "PBEsol": 144.7, "LDA": 143.9}, "as_a_film": {"normal_along_a_b_c": [0.02, 0.0, 1.0], "mean_stress_in_the_plane_GPa": {"r²SCAN+rVV10": -7.5, "PBEsol": -7.1, "LDA": -7.5}, "energy_over_the_stress-free_cell_meV_per_formula_unit": {"r²SCAN+rVV10": 57.6, "PBEsol": 54.4, "LDA": 55.4}}, "what_explains_them_in_r²SCAN+rVV10": {"by_element": {"Ca": {"mean_bond_A": 2.412, "shortest_bond_A": 2.28, "coordination": 6.4, "largest_shift_A": 0.31, "mean_PBEsol_born_charge_along_a_b_c_e": [2.44, 2.34, 2.47]}, "Hf": {"mean_bond_A": 2.065, "shortest_bond_A": 2.047, "coordination": 6.0, "largest_shift_A": 0.0, "mean_PBEsol_born_charge_along_a_b_c_e": [5.68, 5.56, 5.57]}, "O": {"largest_shift_A": 0.66, "mean_PBEsol_born_charge_along_a_b_c_e": [-2.71, -2.63, -2.68]}}, "framework's_bonds": {"ideal": 24, "lost": 0, "new": 0}, "valence_edge": {"over_the_mean_potential_at_the_oxygen_cores_eV": 121.54, "elements'_shares": {"O": 0.94, "Hf": 0.05}}, "conduction_edge": {"over_the_mean_potential_at_the_oxygen_cores_eV": 126.58, "elements'_shares": {"Hf": 0.83, "Ca": 0.09, "O": 0.08}}}, "changes": {"from": "perovskite CaHfO₃, as a (001) film at 0% biaxial strain", "1000 over the static permittivity normal to the film": {"r²SCAN+rVV10": -5.9, "PBEsol": -5.9, "LDA": -6.4, "methods_agree_on_the_sign": "yes"}, "1000 over the mean static permittivity": {"r²SCAN+rVV10": 3.3, "PBEsol": 3.5, "LDA": 3.0, "methods_agree_on_the_sign": "yes"}, "the permittivity between fields of ±1 MV/cm normal to the film": {"r²SCAN+rVV10": 3.8, "PBEsol": 4.5, "LDA": 4.4, "methods_agree_on_the_sign": "yes"}, "the gap, in eV": {"r²SCAN+rVV10": -0.02, "PBEsol": -0.03, "LDA": -0.04, "HSE06": -0.01, "dielectric-dependent hybrid": -0.01, "methods_agree_on_the_sign": "too close to tell"}}, "r²SCAN+rVV10_structure": {"cell_A": [[3.765, 0.0, 4.03], [-4.028, 0.0, 4.03], [0.0, -7.794, 0.0]], "fractional_positions": {"Ca": "0.0094 0.0531 0.5000; 0.9906 0.9469 0.0000; 0.4832 0.5532 0.5000; 0.5168 0.4468 0.0000", "Hf": "0.0000 0.5000 0.7500; 0.0000 0.5000 0.2500; 0.5000 0.0000 0.7500; 0.5000 0.0000 0.2500", "O": "0.8893 0.4637 0.5000; 0.1107 0.5363 0.0000; 0.3031 0.3000 0.6891; 0.6104 0.9536 0.5000; 0.3031 0.3000 0.3109; 0.3896 0.0464 0.0000; 0.1980 0.7995 0.6965; 0.1980 0.7995 0.3035; 0.8020 0.2005 0.8035; 0.6969 0.7000 0.8109; 0.8020 0.2005 0.1965; 0.6969 0.7000 0.1891"}}, "run_times": ["a search with the learned potential PET-MAD, 2 runs (20 atoms): 56 to 71 s each on 16 vCPUs (AMD EPYC, Intel Xeon).", "PBEsol relaxation in VASP, 4 runs (20 atoms): 111 to 194 s each on 16 vCPUs (AMD EPYC).", "PBEsol forces on displaced atoms in VASP, 5 runs (20 atoms): 459 to 638 s each on 16 vCPUs (AMD EPYC, Intel Xeon).", "r²SCAN+rVV10 relaxation in VASP, 2 runs (20 atoms): 466 to 703 s each on 16 vCPUs (AMD EPYC).", "PBEsol permittivity and Born charges by perturbation theory in VASP, 3 runs (20 atoms): 381 to 519 s each on 16 vCPUs (AMD EPYC).", "r²SCAN+rVV10 forces on displaced atoms in VASP, 6 runs (20 atoms): 452 to 832 s each on 16 vCPUs (AMD EPYC).", "r²SCAN+rVV10 relaxation under constant forces in VASP (20 atoms): 686 s on 16 vCPUs (Intel Xeon).", "r²SCAN+rVV10 levels on a fine mesh in VASP (20 atoms): 257 s on 16 vCPUs (Intel Xeon).", "PBEsol relaxation under constant forces in VASP (20 atoms): 164 s on 16 vCPUs (AMD EPYC).", "PBEsol levels on a fine mesh in VASP, 3 runs (20 atoms): 176 to 204 s each on 16 vCPUs (AMD EPYC).", "LDA relaxation in VASP, 2 runs (20 atoms): 214 to 231 s each on 16 vCPUs (AMD EPYC).", "LDA forces on displaced atoms in VASP, 3 runs (20 atoms): 153 to 464 s each on 16 vCPUs (AMD EPYC).", "LDA permittivity and Born charges by perturbation theory in VASP (20 atoms): 280 s on 16 vCPUs (Intel Xeon).", "LDA relaxation under constant forces in VASP (20 atoms): 178 s on 16 vCPUs (AMD EPYC).", "LDA levels on a fine mesh in VASP (20 atoms): 140 s on 16 vCPUs (AMD EPYC).", "HSE06 single point in VASP, 2 runs (20 atoms): 391 to 861 s each on 32 vCPUs (AMD EPYC).", "dielectric-dependent hybrid single point in VASP (20 atoms): 356 s on 32 vCPUs (Intel Xeon)."]}